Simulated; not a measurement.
{"formula": "Cu6NbVTe8", "space_group": "P-42m", "property": "point defect", "of": {"defect": "Nb on Cu's site", "site": ["Cu", "2e", 0.5, 0, 0]}, "method": {"name": "r²SCAN+rVV10 supercell at one k-point, searched from several starting structures in PBEsol, corrected for its size, and set against HSE06's band edges", "program": "VASP 6.6.1, with our DFT code for the band edges and the permittivity, and pydefect 0.10.1 for the correction"}, "notes": ["Charges from +4 to −2 were calculated, in a supercell of 64 atoms whose images lie 11.8 Å apart. There, at one mean-value k-point, away from Γ, VASP relaxed 28 defect structures with PBEsol, and then, with r²SCAN+rVV10, the best at each charge that the defect held. A relaxation stops, often at its first step in the second functional, once it is predicted to gain under 4 meV more in the first or 8 meV in the second, and that gain is counted. One that runs out of steps may have up to 50 meV left. The size correction (after Kumagai and Oba) uses a static permittivity of 10.5 to 10.6 by axis. Of three sites it is on the one that is lowest at a charge of +4, by 0.10 and 0.10 eV in PBEsol. Its other charges were started only there, and on another site its levels may differ.", "Where Nb has a partly filled d or f shell, its levels are less sure, since r²SCAN misplaces such a shell.", "The remaining notes are on the crystal's structure and ground state.", "r²SCAN+rVV10 puts Cu's and Ag's filled d levels too high, so such a compound's gap is typically 0.6 to 1.1 eV too narrow, and can close."], "caution": "Some of these results are doubtful; see the notes after them.", "structure": {"cell": {"a": 5.877, "c": 11.739}, "sites": [["Cu", "2e", 0.5, 0, 0], ["Cu", "2f", 0.5, 0, 0.5], ["Cu", "2g", 0, 0, 0.2506], ["Nb", "1a", 0, 0, 0], ["V", "1c", 0, 0, 0.5], ["Te", "4n", 0.252, 0.252, 0.3745], ["Te", "4n", 0.2606, 0.2606, 0.8691]], "relaxed_in": "r²SCAN+rVV10", "starting_structure": "a guess, made by putting other elements into another crystal's structure, and relaxing or resizing it with learned potentials"}, "values": {"host_band_gap_eV": 1.35, "stable_charges": [1, 0, -1], "further_charges_may_be_stable": true, "transition_levels": [{"charges": "+1/0", "above_valence_band_eV": null, "below_conduction_band_eV": null}, {"charges": "0/-1", "above_valence_band_eV": 1.16, "below_conduction_band_eV": 0.19}], "formation_energy_with_fermi_level_at_valence_band_top_eV": {"+1": null, "0": 2.74, "-1": 3.9}, "formation_energy_with_fermi_level_in_mid_gap_eV": 2.74, "growth_for_these_energies": {"favours_the_defect": "most", "chemical_potentials_from_elements_at_0_K_eV": {"Nb": -1.48, "Cu": 0.0}, "in_equilibrium_with": ["elemental Cu", "solid Cu₃NbTe₄ from the Materials Project", "solid VTe₂ (structure by analogy)"]}, "opposite_growth": {"chemical_potentials_from_elements_at_0_K_eV": {"Nb": -2.21, "Cu": -0.13}, "in_equilibrium_with": ["solid Cu₃VTe₄ from the Materials Project", "solid CuTe from the Materials Project"], "adds_to_formation_energy_eV": 0.6}, "unpaired_electrons": {"+1": null, "0": 2, "-1": 1}}, "ground_state": {"method": "r²SCAN+rVV10", "program": "our DFT code", "energy_above_hull_meV_per_atom": 0, "magnetic_order": "none"}, "notes_on_the_results": {"notes": ["Aligned by the mean electrostatic potential, HSE06's valence-band top lies 0.33 eV below r²SCAN+rVV10's, and its conduction-band bottom 0.23 eV above r²SCAN+rVV10's, whose gap is 0.79 eV with the supercell's settings. These values leave out spin–orbit coupling, which narrows the ground state's gap by 0.08 eV. Unless it is said below, a deep level stays put while those edges move, so its depth changes by that edge's shift.", "At a charge of +1, with one unpaired electron and 82% of the atoms' spin on three Nb, it has 4 Te at 2.72 Å and 2 Nb at 2.96 Å, where Cu had 4 Te at 2.59 Å and 2 Nb at 2.94 Å. At a charge of 0, with two unpaired electrons and 49% of the atoms' spin on one Nb, it has 4 Te at 2.74 Å and 2 Nb at 2.96 Å, where Cu had 4 Te at 2.59 Å and 2 Nb at 2.94 Å. At a charge of −1, with one unpaired electron and 61% of the atoms' spin on one Nb, it has 4 Te at 2.72 Å and 2 Nb at 2.99 Å, where Cu had 4 Te at 2.59 Å and 2 Nb at 2.94 Å.", "This method gives each carrier all of its band edge's move from r²SCAN to HSE06, or none of it, though a carrier may really take a part. Carriers that several atoms near the defect share are given none, which may leave the calculated state too low at a charge of +2. Carriers in a wide orbital are given all of it, which raises the calculated state by 0.5 eV at a charge of −2, and may be too much. So the energy at a charge of +2 or −2 turns on that, and isn't settled.", "A separate search, for the crystal's doping limits, found this defect lower at a charge of +1, though perhaps on another site. So a stable charge or a level may be missing or wrong here.", "These numbers aren't settled, and are only for information. With the Fermi level at the valence-band top, the formation energy came out at 2.21 eV at a charge of +2 and 5.97 eV at −2.", "The level (0/−1) lies inside r²SCAN's own conduction band, and would leave the gap if it moved with that edge to HSE06's. Each charge's spin was chosen at a k-point that splits degenerate levels, and in PBEsol unless another came close there, so a higher one may be the true one. Only the nearest neighbours are listed, so longer bonds may be left out.", "At some charges this defect may have a lower structure than the one that is described here, on this site or another. So the values that this is likeliest to change aren't given, and the others are for the structures that were found."], "on_the_method": {"known_error": "This sort of defect wasn't checked systematically, but donors' levels deeper than 0.1 eV were 0.4 eV from measured ones on average, and anion vacancies' 0.6 eV; formation energies were 0.5 eV off for Schottky and Frenkel pairs, nearly all in halides, and a like calculation of neutral oxygen vacancies was 0.8 eV off."}}, "run_times": {"this_property": ["Our DFT code, r²SCAN single point, 2 runs (16 atoms): 22 s (32 k-points) and 39 s (100 k-points) on 4 vCPUs (AMD EPYC).", "Our DFT code, r²SCAN single point with band energies (16 atoms, 64 k-points, bands at 59 k-points): 23 s on 16 vCPUs (AMD EPYC).", "Our DFT code, r²SCAN single point with band energies, 2 runs (16 atoms): 32 s (64 k-points, bands at 13 k-points) and 33 s (75 k-points, bands at 4 k-points) on 4 vCPUs (AMD EPYC).", "Our DFT code, HSE06 single point with band energies (16 atoms, 75 k-points, bands at 5 k-points): 3.9 min on 32 vCPUs (AMD EPYC).", "Our DFT code, r²SCAN DFPT Γ-point phonons, permittivity and Born charges with their ground state (16 atoms, 64 k-points, further k-points of its own for the field's response): 2.1 min on 16 vCPUs (AMD EPYC).", "pydefect, finite-size charge corrections, 26 runs: 2 to 3 s each on 4 vCPUs, summing to 56 s.", "Its runs, timed or not, include those on the perfect crystal, and any on an element, but not those behind its hull of competing phases."]}}